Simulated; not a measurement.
{"formula": "La2RhSi", "space_group": "P2_1/m", "property": "optical response and colour of a metal", "method": {"name": "r²SCAN", "program": "dft", "known_error": "In our tests on 21 metals, its reflectance near 633 nm missed the measured one by 4 percentage points in the median, but by 19 to 28 in copper, TiN and AuAl₂, and in an earlier test by 38 in VN."}, "notes": ["The spectrum is that of independent particles, without local fields or spin–orbit coupling. The free electrons' damping isn't calculated, but taken as 0.1 eV. The transitions between bands are smeared by 0.1 eV, and their lifetimes, which would smooth peaks and dips, are left out.", "A reflectance is a flat surface's at normal incidence, and the colour is that of its mirror reflection in daylight. They and ε are means over polarisations. The film is free-standing and has that mean ε, and the sunlight is AM1.5G. The sphere is far smaller than the wavelength, and a value for a range is a mean over photon energy. The dip is the lowest clear local minimum from 390 to 750 nm, and its place is only rough.", "r²SCAN misplaces the f levels of La, so the transitions from or to them are unreliable.", "The lowest plasmon is taken as the first energy at which ε₁ rises through zero with an ε₂ under 2, or under 5 if that zero is sharp. The strongest peak of energy loss can lie far higher. Over 8 eV ε₁ often grazes zero, so the plasmon can be many eV wide, and another zero could have counted. Its energy hasn't been tested against measurement."], "values": {"unscreened_plasma_energy_of_free_electrons_eV": 2.53, "least_unscreened_plasma_energy_over_polarisations_eV": 2.03, "polarisation_of_plasmon_and_onset": "in the direction in which the crystal conducts best", "lowest_plasmon_eV": 12.31, "interband_onset_eV": null, "reflectance_percent": {"450 nm": 47, "550 nm": 47, "633 nm": 47, "650 nm": 48}, "permittivity_at_633_nm": {"ε1": 3.2, "ε2": 17}, "dip_in_reflectance": {"wavelength_nm": 510, "reflectance_percent": 45}, "interband_ε2": {"0.5 eV": 48, "0.75 eV": 33, "1 eV": 28, "1.25 eV": 23, "1.5 eV": 22, "2 eV": 16, "3 eV": 14, "5 eV": 8.4}, "colour_CIELAB": {"L*": 74, "a*": 2, "b*": -1, "C*": 2}, "sunlight_absorbed_by_an_opaque_piece_percent": 49, "daylight_through_a_10_nm_film_percent": 28, "width_of_hyperbolic_range_eV": 0.0, "absorption_of_a_small_sphere_in_water_um2_per_um3": {"400 to 700 nm": 15, "700 to 1350 nm": 6.0}, "mean_interband_ε2_from_800_to_2500_nm": 28}, "structure": {"cell": {"a": 5.406, "b": 4.45, "c": 8.466, "beta": 98.45}, "sites": [["La", "2e", 0.2269, 0.25, 0.406], ["La", "2e", 0.7221, 0.25, 0.9432], ["Rh", "2e", 0.65, 0.25, 0.293], ["Si", "2e", 0.188, 0.25, 0.767]], "relaxed_in": "r²SCAN", "starting_structure": "a calculated one from the Alexandria database"}, "ground_state": {"method": "r²SCAN", "program": "dft", "energy_above_hull_meV_per_atom": 35, "magnetic_order": "none"}, "notes_on_the_results": {"notes": ["The free electrons' plasma energy is 2.53 eV (2.8 along b, 2.7 at 5° from a and 2.0 nearly perpendicular to the ab plane). The plasmon is given for light polarised in the direction in which the crystal conducts best. That polarisation's ε₁ first rises through zero at 1.06 eV, but with an ε₂ of 19 that is too damped to count as a plasmon. The lowest zero that is sharp, or has little loss, is the plasmon at 12.31 eV.", "For light polarised in the direction in which the crystal conducts best, the ε₂ of the transitions between bands is already over 1 at 0.3 eV, the lowest energy that is looked at, so no onset is given. A clear window, in which it stays under 1 just above the plasmon, is looked for only where the plasmon lies under 5 eV.", "At 633 nm, depending on the polarisation, the reflectance runs from 45 to 51%, a contrast of 6 points.", "The absorption of a small sphere of it in water has no strong, clear peak between 0.5 and 5 eV, but rises to 62 μm² per μm³ by 5 eV. The sphere's plasmon needs ε₁ near −3.5 and a small ε₂.", "From 2.75 eV to 3.89 eV, ε₁ is negative for one polarisation and positive for another, and that is the widest of several such stretches. But to count as hyperbolic it has to be larger in size than ε₂ in both, and no such range is 0.05 eV wide. Within that stretch it comes nearest at 2.91 eV, where ε is −4.6 + 19i at 20° from a and 3.2 + 13i along b."]}, "run_times": {"this_property": ["r²SCAN single point with independent-particle optics (8 atoms, 280 k-points, 140-point k-mesh for the optics, 158 bands, k·p interpolation between the k-points): 5.5 min on 4 vCPUs (Intel Xeon)."]}}